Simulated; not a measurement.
{"material": "amorphous Si₀.₈Ba₀.₂O₁.₈ on 4H-SiC", "family": "amorphous insulators on GaN and silicon carbide", "design": {"channel": "4H-SiC", "host": "Si", "guest": "Ba", "share": 0.2, "nitrogen": 0}, "what": "one cell of amorphous Si₀.₈Ba₀.₂O₁.₈", "formula": "Ba8O72Si32", "method": "Quenched from the melt with the learned potential PET-MAD, which also gave the vibrations, and relaxed with its cell in r²SCAN (our DFT code). The gap with vibrations is from one snapshot, so its difference from the gap at rest is noisy. A gap is at Γ. It passes over one filled level for every 20 anions, and up to as many empty ones that are spread over fewer than ten atoms. The optical permittivity is from r²SCAN in VASP.", "check_against_measurements": {"summary": "Barriers for holes were compared with 18 photoemission values from three groups, mostly of simple oxides on GaN. A change of insulator within one group's values was 0.63 eV off, against 1.03 eV for predicting no change, but among the metal oxides alone it was hardly better than predicting no change. Barriers for electrons failed the same check (1.6 eV off, no better than no change), and oxynitrides, the interface's own dipole and the other properties are unchecked.", "properties": {"barrier for holes": {"bar": "missed, with an error in a change of 0.63 eV, where 0.5 was allowed and predicting no change gives 1.03", "least_change_taken_as_resolved": "0.65 eV"}}, "failed": {"barrier for electrons": "an error in a change of 1.63 eV, against a bar of 0.50 and 1.60 for predicting no change"}}, "known_limit": "Against 12 measured cases on GaN and SiC, ten of this method's conduction edges were within about 0.8 eV, as often high as low. MgO's was about 3 eV too low, and that of an oxide of Al and Ti 1.5 eV too high. So a change in the barrier for electrons between insulators was no better than predicting none.", "caveats": ["By our own rule, a cell is partly crystallised if its cations' strongest Bragg peak is over half a perfect crystal's. Glassy ones have 0.15 to 0.4 of it, and some lie between.", "The hybrid's gaps of these glasses can miss those of real films by about 2 eV either way. Silica's is 9.9 eV against a measured 8.9 (Afanas'ev and Stesmans, 2000), and MgO's barriers on GaN are 2.3 eV for holes and 0.1 for electrons, against a measured 1.2 and 2.8 (Supardan and colleagues, 2019)."], "quench_ps": 13.8, "partly_crystallised": false, "density_g_cm3": 2.893, "optical_permittivity_zz": 2.329, "gap_ev": {"r2scan": 4.854, "hse06": 5.87, "dielectric_dependent_pbe0": 8.341, "dielectric_dependent_pbe0_with_vibrations": 8.062}, "cations": {"Ba": {"anions_around": 5.375, "median_bond_angstrom": 2.727}, "Si": {"anions_around": 4.0, "median_bond_angstrom": 1.627}}, "largest_force_left_ev_angstrom": 0.048, "structure_from_learned_potential": {"lattice_angstrom": [[12.087, 0.0, 0.0], [0.0, 12.087, 0.0], [0.0, 0.0, 12.087]], "sites_fractional": [["O", 0.9915, 0.0574, 0.776], ["O", 0.2588, 0.0146, 0.2023], ["O", 0.3896, 0.9668, 0.0304], ["Si", 0.9769, 0.5331, 0.5288], ["O", 0.5296, 0.4028, 0.2751], ["Si", 0.1286, 0.3064, 0.1595], ["Si", 0.6854, 0.1993, 0.6363], ["O", 0.2786, 0.1462, 0.7598], ["Si", 0.1846, 0.1044, 0.2757], ["O", 0.2959, 0.7462, 0.7017], ["O", 0.208, 0.633, 0.3312], ["O", 0.7738, 0.1623, 0.538], ["O", 0.609, 0.5009, 0.0889], ["O", 0.2242, 0.7529, 0.9087], ["O", 0.0357, 0.4228, 0.5774], ["Si", 0.3264, 0.6721, 0.3648], ["Si", 0.5587, 0.9977, 0.7486], ["Si", 0.8888, 0.1027, 0.1144], ["O", 0.3707, 0.7794, 0.2922], ["Si", 0.5325, 0.5033, 0.3653], ["O", 0.5696, 0.7519, 0.2239], ["Ba", 0.413, 0.1025, 0.4561], ["Si", 0.7493, 0.214, 0.1943], ["Si", 0.4898, 0.8398, 0.2885], ["O", 0.8165, 0.5273, 0.8018], ["O", 0.9665, 0.5117, 0.3941], ["O", 0.9356, 0.1069, 0.9895], ["O", 0.5427, 0.4469, 0.4839], ["Si", 0.361, 0.2629, 0.0837], ["O", 0.7007, 0.004, 0.3972], ["O", 0.3796, 0.3025, 0.5201], ["O", 0.1868, 0.5, 0.9368], ["Ba", 0.6481, 0.3768, 0.892], ["O", 0.6374, 0.5838, 0.3439], ["O", 0.145, 0.2957, 0.8435], ["O", 0.4855, 0.41, 0.6874], ["Si", 0.7383, 0.8403, 0.6835], ["O", 0.7374, 0.7808, 0.3516], ["Ba", 0.2182, 0.417, 0.4483], ["O", 0.6561, 0.5282, 0.666], ["O", 0.5789, 0.2482, 0.5701], ["Ba", 0.1185, 0.8317, 0.4965], ["O", 0.0394, 0.8394, 0.6957], ["O", 0.9661, 0.6487, 0.9205], ["O", 0.3377, 0.7202, 0.4923], ["Si", 0.7753, 0.5806, 0.6836], ["Si", 0.7758, 0.1138, 0.4125], ["Si", 0.5678, 0.3927, 0.1478], ["Ba", 0.0879, 0.7397, 0.064], ["O", 0.4409, 0.0138, 0.6849], ["O", 0.7519, 0.0944, 0.1261], ["O", 0.7456, 0.2784, 0.7218], ["Si", 0.3818, 0.0225, 0.1502], ["O", 0.3174, 0.2291, 0.9616], ["Si", 0.9029, 0.5366, 0.9049], ["Si", 0.4909, 0.3523, 0.5654], ["O", 0.2536, 0.1832, 0.3527], ["O", 0.1456, 0.0972, 0.9325], ["O", 0.0031, 0.9129, 0.9077], ["O", 0.9693, 0.5727, 0.1722], ["O", 0.2736, 0.5468, 0.6121], ["O", 0.2582, 0.0167, 0.5752], ["O", 0.2629, 0.3258, 0.1521], ["O", 0.1001, 0.0241, 0.3411], ["Si", 0.296, 0.8162, 0.819], ["Ba", 0.9571, 0.2729, 0.6914], ["O", 0.8402, 0.44, 0.2299], ["O", 0.4687, 0.9627, 0.2363], ["O", 0.4732, 0.6346, 0.6447], ["O", 0.8513, 0.5397, 0.5831], ["O", 0.7667, 0.7119, 0.7024], ["Si", 0.5308, 0.5362, 0.7139], ["O", 0.884, 0.2285, 0.1703], ["Ba", 0.4663, 0.6491, 0.0139], ["O", 0.0417, 0.6429, 0.5538], ["Si", 0.9717, 0.9875, 0.3178], ["O", 0.9487, 0.0048, 0.1827], ["O", 0.5395, 0.0131, 0.8801], ["Si", 0.3448, 0.6559, 0.6117], ["O", 0.0719, 0.3875, 0.2532], ["O", 0.4644, 0.3468, 0.0706], ["O", 0.2546, 0.9392, 0.7862], ["O", 0.8267, 0.5033, 0.0133], ["Si", 0.9687, 0.4736, 0.2691], ["O", 0.1104, 0.1774, 0.1871], ["O", 0.0732, 0.3356, 0.0432], ["Si", 0.8352, 0.5437, 0.1409], ["O", 0.9856, 0.4315, 0.8733], ["Si", 0.0243, 0.0476, 0.9088], ["O", 0.7632, 0.65, 0.1766], ["O", 0.7235, 0.2038, 0.3257], ["O", 0.6628, 0.2955, 0.1347], ["O", 0.6181, 0.8783, 0.729], ["O", 0.731, 0.8611, 0.5516], ["Si", 0.4881, 0.9099, 0.9529], ["Si", 0.679, 0.6897, 0.273], ["Si", 0.9674, 0.916, 0.7696], ["Si", 0.2247, 0.1898, 0.873], ["O", 0.9572, 0.8677, 0.3619], ["Ba", 0.1176, 0.6187, 0.7541], ["O", 0.532, 0.5465, 0.8449], ["O", 0.8346, 0.9103, 0.7454], ["O", 0.6423, 0.0884, 0.6983], ["O", 0.4174, 0.5705, 0.3526], ["O", 0.4225, 0.829, 0.8631], ["Si", 0.6829, 0.8751, 0.4295], ["Si", 0.3033, 0.0268, 0.6968], ["O", 0.4108, 0.1543, 0.1459], ["O", 0.9012, 0.0862, 0.3811], ["Si", 0.1079, 0.3985, 0.9289], ["O", 0.5652, 0.8308, 0.0191], ["O", 0.5477, 0.8624, 0.4096]]}, "structure_after_r2scan": {"lattice_angstrom": [[12.439, 0.43, -0.017], [0.43, 12.046, -0.291], [-0.017, -0.291, 12.087]], "sites_fractional": [["O", 0.9842, 0.0709, 0.7615], ["O", 0.2501, 0.0194, 0.209], ["O", 0.393, 0.9749, 0.0419], ["Si", 0.9778, 0.5277, 0.5261], ["O", 0.5189, 0.412, 0.2675], ["Si", 0.1279, 0.3204, 0.1626], ["Si", 0.6952, 0.1787, 0.6322], ["O", 0.2912, 0.1499, 0.7722], ["Si", 0.1726, 0.1152, 0.2815], ["O", 0.2978, 0.738, 0.7303], ["O", 0.2209, 0.6283, 0.3546], ["O", 0.7796, 0.1217, 0.5349], ["O", 0.599, 0.4763, 0.0741], ["O", 0.2199, 0.7827, 0.9275], ["O", 0.0415, 0.4095, 0.5452], ["Si", 0.3321, 0.6728, 0.3896], ["Si", 0.5623, 0.9993, 0.7553], ["Si", 0.8911, 0.1063, 0.0998], ["O", 0.364, 0.7778, 0.3159], ["Si", 0.5416, 0.5, 0.3685], ["O", 0.5541, 0.7454, 0.2293], ["Ba", 0.4064, 0.1041, 0.462], ["Si", 0.7457, 0.1987, 0.1962], ["Si", 0.4759, 0.8346, 0.3035], ["O", 0.808, 0.5271, 0.8012], ["O", 0.949, 0.5373, 0.3931], ["O", 0.9313, 0.1264, 0.9761], ["O", 0.5741, 0.4303, 0.4738], ["Si", 0.353, 0.2596, 0.0999], ["O", 0.6765, 0.9927, 0.3954], ["O", 0.404, 0.3135, 0.5116], ["O", 0.1631, 0.521, 0.9447], ["Ba", 0.6648, 0.3704, 0.8849], ["O", 0.6385, 0.5769, 0.3389], ["O", 0.1555, 0.3084, 0.8487], ["O", 0.5225, 0.4076, 0.6784], ["Si", 0.746, 0.8428, 0.6821], ["O", 0.7267, 0.7723, 0.3487], ["Ba", 0.2301, 0.4178, 0.4462], ["O", 0.6623, 0.5555, 0.6486], ["O", 0.5946, 0.2302, 0.5592], ["Ba", 0.1048, 0.803, 0.4766], ["O", 0.0402, 0.8519, 0.6764], ["O", 0.9471, 0.6557, 0.9191], ["O", 0.3281, 0.7283, 0.5166], ["Si", 0.7808, 0.5837, 0.6826], ["Si", 0.7696, 0.0803, 0.4051], ["Si", 0.5578, 0.38, 0.1426], ["Ba", 0.0697, 0.7502, 0.0698], ["O", 0.449, 0.0099, 0.6879], ["O", 0.7622, 0.0835, 0.1149], ["O", 0.7574, 0.2641, 0.7084], ["Si", 0.3721, 0.0242, 0.1651], ["O", 0.3026, 0.2155, 0.9842], ["Si", 0.8961, 0.5413, 0.9009], ["Si", 0.5176, 0.3463, 0.5548], ["O", 0.2366, 0.1875, 0.3674], ["O", 0.1356, 0.1076, 0.918], ["O", 0.0012, 0.9276, 0.8889], ["O", 0.9551, 0.5843, 0.1732], ["O", 0.2677, 0.5515, 0.6198], ["O", 0.2681, 0.0277, 0.5815], ["O", 0.2579, 0.3372, 0.1657], ["O", 0.0805, 0.0454, 0.3355], ["Si", 0.2979, 0.8256, 0.8381], ["Ba", 0.961, 0.2839, 0.6759], ["O", 0.843, 0.4465, 0.2244], ["O", 0.451, 0.9567, 0.2535], ["O", 0.4668, 0.625, 0.646], ["O", 0.8623, 0.5235, 0.5926], ["O", 0.7891, 0.7161, 0.7013], ["Si", 0.5476, 0.5385, 0.707], ["O", 0.8731, 0.2249, 0.1741], ["Ba", 0.4931, 0.6566, 0.0109], ["O", 0.0357, 0.6349, 0.5652], ["Si", 0.9849, 0.9733, 0.2825], ["O", 0.9665, 0.0087, 0.1527], ["O", 0.5333, 0.0146, 0.8861], ["Si", 0.3396, 0.6539, 0.6277], ["O", 0.0682, 0.4043, 0.2578], ["O", 0.4549, 0.3301, 0.0763], ["O", 0.2668, 0.9455, 0.7881], ["O", 0.827, 0.5032, 0.0077], ["Si", 0.9607, 0.4883, 0.27], ["O", 0.112, 0.1927, 0.1871], ["O", 0.0756, 0.3514, 0.0456], ["Si", 0.8324, 0.5457, 0.1358], ["O", 0.9842, 0.4351, 0.868], ["Si", 0.0199, 0.0615, 0.8936], ["O", 0.7408, 0.6439, 0.1645], ["O", 0.7275, 0.1807, 0.3265], ["O", 0.6532, 0.2792, 0.1451], ["O", 0.6299, 0.8787, 0.7375], ["O", 0.7258, 0.8553, 0.5503], ["Si", 0.4903, 0.9156, 0.9612], ["Si", 0.6671, 0.6825, 0.2708], ["Si", 0.9653, 0.9306, 0.7525], ["Si", 0.2237, 0.1933, 0.8801], ["O", 0.0154, 0.8445, 0.2816], ["Ba", 0.1136, 0.6433, 0.7652], ["O", 0.5561, 0.5484, 0.8382], ["O", 0.8367, 0.9218, 0.7309], ["O", 0.6406, 0.0895, 0.7096], ["O", 0.4311, 0.5766, 0.386], ["O", 0.4233, 0.8299, 0.879], ["Si", 0.6687, 0.8668, 0.4328], ["Si", 0.3144, 0.0289, 0.7023], ["O", 0.3982, 0.1553, 0.1723], ["O", 0.8805, 0.0192, 0.359], ["Si", 0.1031, 0.4117, 0.9315], ["O", 0.5745, 0.8402, 0.0239], ["O", 0.5382, 0.8533, 0.4222]]}, "run_times": ["r²SCAN and HSE06 on the channel's crystal in our DFT code (8 atoms): 8 s on 16 vCPUs (Intel Xeon).", "melt, quench and vibrations of the glass with PET-MAD, 6 runs (112 atoms): 2,638 to 3,218 s each on 4 vCPUs (AMD EPYC).", "r²SCAN relaxation of the glass in our DFT code, 6 runs (112 atoms): 131 to 828 s each on 16 vCPUs (AMD EPYC, Intel Xeon).", "levels of the glass in our DFT code, once with HSE06 and twice with dielectric-dependent PBE0, 6 runs (112 atoms): 359 to 433 s each on 16 vCPUs (AMD EPYC).", "melt and quench of the insulator on the channel with PET-MAD, 10 runs (278 atoms): 1,139 to 3,439 s each on 16 vCPUs (AMD EPYC, Intel Xeon).", "r²SCAN relaxation of the stack in our DFT code, 10 runs (374 atoms): 170 to 473 s each on 16 vCPUs (Intel Xeon)."]}